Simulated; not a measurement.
{"formula": "Ca2AlNbO6", "space_group": "C2/m", "property": "electric field gradients and quadrupole couplings", "method": {"name": "r²SCAN", "program": "dft", "known_error": "In our tests on 74 crystals, 83 quadrupole couplings of various elements lay typically 10% from the measured ones, and within 25% four times in five, though small ones can be far off."}, "notes": ["The gradients are for atoms at rest. Vzz is the tensor's principal value of largest size. A coupling is the size of eQVzz/h, for the isotope's tabulated quadrupole moment Q (Stone, IAEA, INDC(NDS)-0833, 2021). A site's number counts its element's sites in the structure's order.", "The remaining notes are on the crystal's structure and ground state.", "In a wide-gap oxide of Ti, V, Nb, Ta, Mo or W, the gap in r²SCAN is typically 0 to 15% below the measured edge of absorption, by our tests."], "caution": "Some of these results are doubtful; see the notes after them.", "values": {"sites": {"Ca": {"Vzz_1e21_V_per_m2": -2.16, "asymmetry": 0.42, "isotope": "43Ca", "quadrupole_coupling_size_MHz": 2.13, "highest_NQR_line_MHz": 0.449}, "Al": {"Vzz_1e21_V_per_m2": -0.21, "asymmetry": 0.72, "Vzz_axis": "at 44° to its shortest bond (to O)", "isotope": "27Al", "quadrupole_coupling_size_MHz": 0.75, "highest_NQR_line_MHz": 0.208}, "Nb": {"Vzz_1e21_V_per_m2": 1.58, "asymmetry": 0.82, "isotope": "93Nb", "quadrupole_coupling_size_MHz": 12.2, "highest_NQR_line_MHz": 1.92}, "O1": {"Vzz_1e21_V_per_m2": -1.77, "asymmetry": 0.84, "isotope": "17O", "quadrupole_coupling_size_MHz": 1.09, "highest_NQR_line_MHz": 0.297}, "O2": {"Vzz_1e21_V_per_m2": 1.55, "asymmetry": 0.41, "isotope": "17O", "quadrupole_coupling_size_MHz": 0.957, "highest_NQR_line_MHz": 0.278}}}, "structure": {"cell": {"a": 9.301, "b": 5.403, "c": 5.41, "beta": 125.28}, "sites": [["Ca", "4i", 0.2513, 0, 0.7619], ["Al", "2a", 0, 0, 0], ["Nb", "2d", 0, 0.5, 0.5], ["O", "4i", 0.2454, 0, 0.3243], ["O", "8j", 0.0422, 0.2452, 0.7977]], "relaxed_in": "r²SCAN", "starting_structure": "a calculated one from the Alexandria database"}, "ground_state": {"method": "r²SCAN", "program": "dft", "energy_above_hull_meV_per_atom": 9, "magnetic_order": "none"}, "notes_on_the_results": {"notes": ["By Löwdin's projections, Al's p orbital along the axis of Vzz holds 0.46 electrons, and the two across it 0.46 each on average. These counts move charge from anions to cations, so they compare only between sites with like neighbours, and to about 0.03 electron. In our tests an imbalance of under 0.2 electron followed the gradient poorly.", "Where the asymmetry is near 1, Vzz's sign and axis say little.", "The remaining notes are on the crystal's structure and ground state.", "The crystal lies 9 meV per atom above another structure of this formula, one from Alexandria in space group P2_1/c."]}, "run_times": {"this_property": ["r²SCAN single point with electric field gradients (10 atoms, 7×7×7 k-mesh): 11 s on 4 vCPUs (AMD EPYC).", "r²SCAN single point (10 atoms, 7×7×7 k-mesh): 17 s on 4 vCPUs (AMD EPYC).", "Together these used 1.9 vCPU-minutes."]}}